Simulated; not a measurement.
{"formula": "TaNb3In", "space_group": "C2/m", "property": "plasma frequency and Fermi velocity", "method": {"name": "r²SCAN", "program": "The DFT code and BoltzTraP2 26.3.1", "known_error": "In our tests on 28 metals, its plasma frequencies missed the measured ones by 13% in the median and were mostly too high, most of all in the magnets Fe and FeSn, at 1.7 and 2.6 times the measured."}, "notes": ["BoltzTraP2 interpolated the bands from 2507 irreducible k-points. The sums over the Fermi surface are at 300 K, without spin–orbit coupling. The plasma frequency is Drude's, unscreened. All electrons are taken to have one mean free path λ, which isn't calculated. Correlations that make electrons heavier are left out."], "values": {"plasma_frequency_eV": 3.26, "rms_fermi_velocity_1e5_m_per_s": 2.75, "resistivity_times_mean_free_path_1e-16_ohm_m2": 13.9, "lowest_plasma_frequency_eV": 3.07, "highest_plasma_frequency_eV": 3.51, "resistivity_times_mean_free_path_along_best_axis_1e-16_ohm_m2": 11.8, "resistivity_times_mean_free_path_along_worst_axis_1e-16_ohm_m2": 16.2}, "structure": {"cell": {"a": 14.371, "b": 4.761, "c": 5.753, "beta": 107.82}, "sites": [["Ta", "4i", 0.2091, 0, 0.3083], ["Nb", "4i", 0.2072, 0, 0.8042], ["Nb", "4i", 0.3946, 0, 0.1106], ["Nb", "4i", 0.3976, 0, 0.6143], ["In", "2a", 0, 0, 0], ["In", "2c", 0, 0, 0.5]], "relaxed_in": "r²SCAN", "starting_structure": "a calculated one from the Alexandria database"}, "ground_state": {"method": "r²SCAN", "program": "dft", "energy_above_hull_meV_per_atom": 57, "magnetic_order": "none"}, "notes_on_the_results": {"notes": ["The plasma frequency is 3.51 eV along c, 3.19 along b and 3.07 normal to the bc plane, with a root mean square of 3.26. On their own k-mesh, these sums have 1.01 states per eV and atom at the Fermi level.", "The resistivity times λ is 11.8 × 10⁻¹⁶ Ω m² at 4° from c, 14.4 along b and 16.2 at 4° from the normal to the bc plane, with a harmonic mean of 13.9."]}, "run_times": {"this_property": ["r²SCAN single point with band energies, 8 runs (10 atoms, 243 k-points): from 11 s (bands at 109 k-points) to 35 s (bands at 1,254 k-points) on 16 vCPUs (AMD EPYC), summing to 2.6 min.", "BoltzTraP2, band interpolation and Boltzmann transport, 4 runs (10 atoms, 7 bands): from 4 s (109 irreducible k-points) to 43 s (2,507 irreducible k-points) on 4 vCPUs (AMD EPYC), summing to 58 s.", "Together these used 45 vCPU-minutes."]}}